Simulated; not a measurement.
{"material": "amorphous SiO₂/largely crystalline HfO₂ with an oxide layer of 75% Ga and 25% La", "family": "dipole layers between amorphous silica and largely crystalline hafnia", "design": {"dopant": "Ga", "codopant": "La", "share": 25}, "added_cations_1e14_per_cm2": {"Ga": 5.44, "La": 1.81}, "method": "Learned potentials made this structure. NEP89 quenched the two films, and PET-MAD relaxed them, and then, with every mass set to 25 u, melted the middle of the stack at 5000 K, held it at 3200 K for 4.5 ps, cooled it to 1400 K in 9 ps and then to 100 K, and relaxed it. r²SCAN at 500 eV (PAW, Γ point, dipole correction) then relaxed it for up to 12 steps, towards 0.12 eV/Å. Atoms tagged 0 stayed where the potentials put them, and those tagged 2 moved as one body. The undoped stacks' and crystalline oxides' values were calculated beforehand in the DFT code, with the same PAW files. A threshold shift is the vacuum step of a blank, which is the same stack with a layer of HfO₂, less this stack's.", "check_against_measurements": "This method missed its check: for six elements, differences between mean shifts were 0.32 V off, where 0.25 was allowed and predicting no change gives 0.44. That supports a large change's direction, and not its size. The other quantities are unchecked. No measured shift was compared for Ga.", "limits": "There is no silicon channel, gate metal or fixed charge, and the layer was put at the interface by hand. The potentials have no explicit long-range electrostatics. PET-MAD's energies favour large dipoles more than r²SCAN's do, so it probably exaggerates differences between layers. The slab's free faces can set its gap. The melt's height is fixed by an assumed volume for each oxide, which the added thickness mostly repeats.", "note": "This is one small glass. Its step scatters from glass to glass by 0.6 to 1.2 V, depending on the layer, so only the mean of many is a prediction. A state's shares are as the DFT code divides it among the atoms, and another division would give other shares.", "zero_of_the_shifts": "The blank only adds HfO₂ to HfO₂, which should shift nothing, yet its vacuum step lies 0.26 ± 0.05 V from that of the stack with no layer, for an unknown cause. So the zero of these shifts is unsure by about that much, and those from the blank were mostly more negative than the measured ones. This layer's mean shift is negative from the blank and positive from the stack with no layer, so the calculation doesn't show which way it moves a threshold.", "threshold_shift_of_all_cells_V": {"mean": -0.151, "standard_error": 0.07, "cells": 128, "mean_from_the_stack_with_no_layer": 0.114}, "r2SCAN": {"vacuum_step_hafnia_less_silica_eV": -1.925, "slab_gap_eV": 3.995, "highest_filled_state_shares": {"Si": 0.03, "O": 0.95, "Hf": 0.0, "Ga": 0.01, "La": 0.01}, "lowest_empty_state_shares": {"Si": 0.07, "O": 0.56, "Hf": 0.09, "Ga": 0.25, "La": 0.04}, "threshold_shift_V": 0.416, "largest_force_left_eV_per_angstrom": 2.508, "dopants": {"Ga": {"effective_coordination_number": 4.22, "oxygen_bond_angstrom": 1.888, "share_of_its_oxygens_on_Si": 0.64, "share_of_its_oxygens_on_Hf": 0.45}, "La": {"effective_coordination_number": 3.86, "oxygen_bond_angstrom": 2.319, "share_of_its_oxygens_on_Si": 0.8, "share_of_its_oxygens_on_Hf": 0.2}}, "Si_O_Si_bridges": 39, "oxygens_on_one_Si": 18, "O_O_bonds": 0}, "structure_from_the_learned_potentials": {"cell_angstrom": [10.5, 10.5, 29.0], "elements": "Si O O O O O O Si O Si O O Si O Si Si O O O O O O O Si O Si Si Si O Si O O Si O Si O O O Si Si O O O O O O Si Si O O O O O O Si Si O O O O O Si Si O O O O Si O Si O Si O Hf Hf O Hf Hf Hf O O Hf Hf O O Hf Hf O Hf O O O O O O O Hf O Hf Hf O O O Hf O O O O O O Hf O O Hf O O O Hf O O O Hf O O O Hf O Hf O O O O O O O Hf Hf O Hf Hf O O O O Ga O O Ga O O O Ga Ga O La O O O O Ga O Ga O La", "tags": "00010101010100010110011010101001110000010110100111100011001011001011111012222121222122121121212221111221221122111111122222211221112121211221211111111111111111111111", "positions_angstrom": [[4.192, 7.309, 6.448], [10.113, 2.678, 7.124], [5.676, 0.878, 5.326], [3.687, 5.762, 12.286], [7.445, 2.252, 6.832], [6.147, 5.638, 12.115], [2.158, 2.069, 6.603], [6.081, 8.619, 11.926], [2.629, 6.923, 6.221], [2.835, 2.84, 15.285], [1.363, 6.406, 8.549], [2.236, 7.644, 10.812], [7.486, 5.762, 8.783], [6.693, 7.176, 8.67], [5.198, 10.013, 6.145], [7.986, 0.392, 9.861], [8.448, 8.192, 6.582], [7.753, 5.059, 10.19], [7.628, 8.247, 11.578], [10.499, 6.681, 6.181], [5.989, 3.708, 5.458], [0.882, 0.371, 12.904], [10.074, 7.529, 10.602], [3.377, 1.341, 7.398], [9.65, 8.374, 13.245], [1.363, 6.176, 6.921], [9.538, 8.449, 14.873], [5.959, 2.256, 6.208], [5.499, 7.881, 13.296], [1.162, 3.162, 7.284], [6.44, 9.789, 7.166], [8.767, 6.086, 12.41], [0.994, 6.787, 10.103], [8.581, 0.487, 11.382], [8.837, 1.728, 7.429], [5.156, 6.067, 6.089], [8.263, 9.516, 8.985], [6.666, 4.734, 7.828], [5.213, 7.354, 9.286], [2.275, 6.538, 12.062], [4.788, 8.552, 5.542], [7.694, 3.653, 12.44], [4.748, 5.899, 9.848], [4.737, 2.256, 7.308], [6.416, 0.68, 10.009], [1.644, 3.34, 8.84], [6.424, 5.077, 6.234], [8.556, 3.045, 13.764], [8.492, 4.188, 14.919], [3.12, 9.957, 13.365], [2.793, 1.59, 11.377], [8.926, 6.031, 8.099], [8.643, 1.626, 9.036], [3.774, 10.405, 6.814], [2.389, 0.895, 12.828], [7.657, 5.118, 11.781], [4.245, 7.67, 8.046], [7.83, 5.786, 5.734], [5.238, 8.341, 10.565], [1.404, 4.589, 6.598], [1.879, 7.134, 13.489], [9.089, 7.62, 11.918], [8.938, 6.659, 6.589], [8.978, 0.225, 6.817], [0.557, 8.724, 15.468], [2.813, 1.052, 8.896], [1.2, 5.574, 11.234], [1.931, 1.977, 9.904], [0.459, 1.614, 10.341], [4.791, 5.129, 11.256], [4.807, 3.578, 11.128], [8.029, 9.513, 7.374], [2.229, 2.041, 18.787], [9.556, 1.503, 23.247], [4.308, 9.336, 22.146], [0.81, 7.897, 23.67], [6.057, 1.501, 23.248], [0.79, 3.27, 17.833], [9.556, 6.752, 23.246], [4.319, 9.513, 20.111], [2.558, 8.22, 21.854], [7.806, 9.339, 22.149], [2.558, 6.749, 23.243], [4.202, 4.324, 20.019], [0.804, 5.457, 23.613], [0.807, 4.086, 22.144], [9.514, 5.727, 19.455], [7.802, 5.459, 23.62], [2.775, 0.226, 19.474], [0.816, 9.858, 19.868], [7.808, 2.651, 23.673], [4.078, 2.595, 16.326], [6.058, 2.972, 21.858], [2.966, 1.95, 13.934], [7.808, 7.901, 23.674], [4.307, 7.898, 23.672], [7.806, 4.089, 22.147], [0.699, 4.471, 19.749], [7.826, 8.043, 17.38], [6.09, 10.408, 19.555], [7.851, 9.446, 20.084], [2.557, 2.969, 21.852], [4.305, 2.648, 23.672], [4.356, 7.948, 17.315], [7.802, 0.21, 23.622], [9.545, 0.25, 21.662], [7.88, 4.373, 20.026], [4.658, 1.281, 19.054], [0.81, 2.648, 23.671], [2.553, 0.245, 21.661], [2.535, 5.836, 19.492], [2.662, 9.422, 17.98], [2.611, 4.432, 17.972], [4.137, 3.012, 18.239], [9.875, 2.004, 18.59], [4.424, 6.763, 19.129], [7.604, 1.69, 16.805], [0.808, 9.336, 22.145], [9.556, 8.224, 21.858], [6.052, 0.249, 21.662], [0.804, 0.207, 23.615], [4.307, 4.087, 22.145], [2.554, 5.495, 21.66], [6.039, 3.933, 18.177], [3.678, 8.428, 15.382], [6.058, 6.749, 23.246], [6.051, 5.498, 21.66], [6.014, 5.469, 19.548], [9.209, 4.422, 17.749], [6.264, 7.318, 16.34], [4.308, 0.206, 23.617], [6.095, 9.118, 18.019], [6.058, 8.222, 21.858], [7.556, 1.402, 19.572], [9.545, 5.499, 21.661], [7.875, 2.882, 18.255], [9.362, 0.265, 19.525], [9.557, 2.974, 21.858], [2.557, 1.5, 23.245], [0.773, 8.371, 18.251], [4.307, 5.456, 23.616], [0.862, 7.059, 19.822], [9.478, 9.5, 17.995], [0.679, 4.992, 16.384], [2.083, 8.698, 14.404], [2.215, 6.989, 17.64], [1.481, 2.499, 16.129], [2.434, 5.51, 16.331], [7.604, 1.743, 14.003], [8.901, 7.047, 15.523], [4.197, 6.062, 16.511], [7.318, 0.576, 15.408], [4.838, 9.513, 14.163], [7.48, 6.716, 18.945], [5.993, 1.775, 11.832], [2.988, 4.426, 14.877], [5.775, 10.095, 12.515], [9.71, 7.026, 17.907], [9.966, 2.665, 13.145], [10.135, 1.288, 11.921], [8.405, 9.468, 15.482], [9.466, 5.324, 15.988], [5.643, 10.461, 15.412], [5.294, 5.987, 14.612]]}, "structure_after_r2SCAN": {"cell_angstrom": [10.5, 10.5, 29.0], "elements": "Si O O O O O O Si O Si O O Si O Si Si O O O O O O O Si O Si Si Si O Si O O Si O Si O O O Si Si O O O O O O Si Si O O O O O O Si Si O O O O O Si Si O O O O Si O Si O Si O Hf Hf O Hf Hf Hf O O Hf Hf O O Hf Hf O Hf O O O O O O O Hf O Hf Hf O O O Hf O O O O O O Hf O O Hf O O O Hf O O O Hf O O O Hf O Hf O O O O O O O Hf Hf O Hf Hf O O O O Ga O O Ga O O O Ga Ga O La O O O O Ga O Ga O La", "tags": "00010101010100010110011010101001110000010110100111100011001011001011111012222121222122121121212221111221221122111111122222211221112121211221211111111111111111111111", "positions_angstrom": [[4.192, 7.309, 6.448], [10.113, 2.678, 7.124], [5.676, 0.878, 5.326], [3.664, 5.779, 12.12], [7.445, 2.252, 6.832], [6.163, 5.561, 12.069], [2.158, 2.069, 6.603], [6.107, 8.563, 11.872], [2.629, 6.923, 6.221], [3.251, 2.783, 14.83], [1.363, 6.406, 8.549], [2.078, 7.629, 10.872], [7.486, 5.762, 8.783], [6.693, 7.176, 8.67], [5.198, 10.013, 6.145], [7.992, 0.389, 9.865], [8.448, 8.192, 6.582], [7.797, 4.975, 10.146], [7.597, 8.157, 11.4], [10.499, 6.681, 6.181], [5.989, 3.708, 5.458], [1.009, 0.393, 12.917], [9.98, 7.418, 10.446], [3.377, 1.341, 7.398], [9.661, 8.468, 12.964], [1.363, 6.176, 6.921], [9.433, 8.474, 14.591], [5.959, 2.256, 6.208], [5.636, 7.797, 13.249], [1.162, 3.162, 7.284], [6.44, 9.789, 7.166], [8.727, 6.044, 12.363], [0.932, 6.731, 10.079], [8.611, 0.413, 11.378], [8.837, 1.728, 7.429], [5.156, 6.067, 6.089], [8.263, 9.516, 8.985], [6.666, 4.734, 7.828], [5.213, 7.354, 9.286], [2.234, 6.437, 12.022], [4.788, 8.552, 5.542], [7.656, 3.583, 12.479], [4.813, 5.867, 9.791], [4.737, 2.256, 7.308], [6.423, 0.687, 10.003], [1.644, 3.34, 8.84], [6.424, 5.077, 6.234], [8.444, 2.91, 13.808], [8.526, 4.132, 14.919], [3.131, 9.759, 12.693], [2.793, 1.723, 11.261], [8.926, 6.031, 8.099], [8.643, 1.626, 9.036], [3.774, 10.405, 6.814], [2.526, 0.802, 12.58], [7.655, 5.02, 11.722], [4.245, 7.67, 8.046], [7.83, 5.786, 5.734], [5.176, 8.349, 10.556], [1.404, 4.589, 6.598], [1.923, 6.957, 13.54], [9.044, 7.56, 11.762], [8.938, 6.659, 6.589], [8.978, 0.225, 6.817], [0.452, 8.771, 15.153], [2.813, 1.052, 8.896], [1.126, 5.505, 11.203], [1.903, 2.0, 9.858], [0.446, 1.582, 10.338], [4.791, 5.121, 11.209], [4.807, 3.575, 11.047], [8.029, 9.513, 7.374], [2.537, 2.365, 18.171], [9.918, 1.828, 22.541], [4.67, 9.661, 21.44], [1.171, 8.222, 22.964], [6.418, 1.826, 22.541], [1.152, 3.505, 17.154], [9.918, 7.077, 22.54], [4.721, 9.937, 19.428], [2.92, 8.544, 21.147], [8.167, 9.664, 21.443], [2.919, 7.074, 22.537], [4.595, 4.71, 19.314], [1.165, 5.781, 22.906], [1.169, 4.41, 21.438], [9.905, 6.015, 18.867], [8.164, 5.784, 22.913], [3.135, 0.551, 18.881], [1.162, 10.189, 19.225], [8.17, 2.976, 22.967], [4.53, 2.576, 15.832], [6.419, 3.296, 21.152], [3.444, 1.625, 13.668], [8.17, 8.225, 22.968], [4.668, 8.222, 22.966], [8.167, 4.414, 21.441], [1.105, 4.7, 19.1], [8.082, 8.439, 17.484], [6.489, 11.02, 18.799], [8.208, 9.814, 19.28], [2.919, 3.294, 21.146], [4.666, 2.973, 22.966], [4.535, 8.358, 16.701], [8.164, 0.535, 22.916], [9.907, 0.575, 20.956], [8.163, 4.579, 19.317], [4.906, 1.819, 18.802], [1.171, 2.972, 22.965], [2.914, 0.57, 20.955], [2.824, 6.111, 18.74], [2.99, 9.651, 17.462], [2.998, 4.724, 17.186], [4.461, 3.361, 17.661], [10.074, 2.224, 17.632], [4.641, 7.128, 18.483], [7.195, 1.348, 17.109], [1.169, 9.66, 21.439], [9.917, 8.549, 21.152], [6.414, 0.574, 20.956], [1.165, 0.532, 22.908], [4.668, 4.412, 21.438], [2.915, 5.82, 20.954], [6.374, 4.358, 17.388], [3.338, 8.877, 15.04], [6.419, 7.074, 22.54], [6.413, 5.823, 20.954], [6.314, 5.958, 18.762], [9.562, 4.677, 17.268], [6.655, 7.031, 16.784], [4.669, 0.531, 22.911], [6.314, 9.412, 17.61], [6.42, 8.547, 21.152], [8.111, 1.92, 19.324], [9.906, 5.824, 20.955], [8.171, 3.189, 17.823], [9.783, 0.616, 18.868], [9.918, 3.298, 21.152], [2.919, 1.825, 22.538], [1.1, 8.634, 17.543], [4.668, 5.78, 22.91], [1.162, 7.333, 19.153], [9.859, 9.771, 17.417], [0.989, 5.1, 15.673], [1.878, 8.828, 13.937], [2.457, 7.202, 16.946], [1.856, 2.505, 15.599], [2.713, 5.789, 15.302], [7.37, 1.744, 14.225], [8.822, 6.982, 14.95], [4.382, 6.596, 15.483], [7.037, 0.429, 15.503], [4.665, 9.406, 13.853], [8.044, 7.127, 19.023], [5.842, 1.756, 11.785], [3.348, 4.305, 14.307], [5.857, 10.051, 12.497], [9.99, 7.234, 17.251], [9.833, 2.464, 13.225], [10.154, 1.209, 11.931], [8.304, 9.439, 15.295], [9.748, 5.529, 15.6], [5.535, 9.857, 15.425], [6.36, 5.972, 14.754]]}, "run_times": ["melt and quench of 2 cells with the learned potential PET-MAD, 64 runs (164 atoms): 2,254 to 5,695 s each on 4 vCPUs (AMD EPYC, Intel Xeon).", "r²SCAN relaxation, 128 runs (164 atoms): 129 to 1,368 s each on 16 vCPUs (AMD EPYC, Intel Xeon).", "HSE06 single point, 4 runs (164 atoms): 398 to 776 s each on 16 vCPUs (AMD EPYC)."]}